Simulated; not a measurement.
{"formula": "Na7Co2O6", "space_group": "C2/c", "property": "a calculation that gave no result", "of": "relaxed structure and ground state", "method": {"name": "r²SCAN", "program": "ABINIT 10.8.3", "in_general": "The crystal is relaxed with density functional theory in ABINIT, a plane-wave PAW code, using r²SCAN, a meta-GGA functional, with spin. DFT starts from a learned potential's guess (PET-MAD or PET-OMat) where that lies near the starting structure, and from the starting structure too where the guess goes far. A few collinear magnetic orders are tried wherever a moment survives, and the relaxation keeps the starting symmetry unless such an order lowers it. All this is at 0 K, for perfectly ordered crystals, without zero-point energy, spin–orbit coupling, a Hubbard U or long-range dispersion forces. ABINIT's PAW files are the JTH set, which was made with PBE."}, "notes": ["Its times may leave out other runs that it had begun."], "structure": {"relaxed_in": null, "starting_structure": "a measured one from the Crystallography Open Database", "before_relaxation": {"space_group": "C2/c", "cell": {"a": 14.603, "b": 5.813, "c": 10.586, "beta": 104.97}, "sites": [["Na", "4e", 0, 0.0718, 0.25], ["Na", "8f", 0.0603, 0.3633, 0.6507], ["Na", "8f", 0.167, 0.4054, 0.4053], ["Na", "8f", 0.2239, 0.0334, 0.806], ["Co", "8f", 0.1238, 0.1159, 0.039], ["O", "8f", 0.0958, 0.2322, 0.8764], ["O", "8f", 0.1205, 0.2742, 0.1872], ["O", "8f", 0.1733, 0.1696, 0.5803]]}}, "notes_on_the_results": {"notes": ["It was stopped before it finished."]}, "run_times": {"this_calculation": ["The learned potential PET-OMat, first guess at the structure, which DFT may not use (30 atoms): 11 s on 4 vCPUs (AMD EPYC).", "ABINIT, r²SCAN single point (30 atoms, 15 k-points, spin-polarised, light settings): 25 min on 16 vCPUs (Intel Xeon).", "The learned potential PET-OMat, finite-difference Hessian to precondition DFT's relaxation (30 atoms): 9 s on 4 vCPUs (Intel Xeon).", "ABINIT, r²SCAN relaxation, unfinished (30 atoms, 50 k-points, spin-polarised): 8.0 h on 16 vCPUs (Intel Xeon).", "Together these used 135 vCPU-hours."]}}